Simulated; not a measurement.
{"series": "F at the O vacancy of amorphous InGaZn₄O₇ in a stack of amorphous Al₂O₃ on amorphous InGaZn₄O₇, by its depth at interface 1, amorphous InGaZn₄O₇ under amorphous Al₂O₃", "what_changes": "its depth, and with it the local bonds and strain, which differ from site to site", "about": "These values are gathered from the members' own records, and the series may have further members that aren't given here. A pair of members is compared in the methods that have both. The methods disagree on it if two put it in opposite orders, each by more than any stated margin, and it's otherwise too close to tell if one is within that margin. Signs are counted likewise. A percentage is null where the mean size is within the margin. Agreement between methods doesn't show that they're right.", "quantities": [{"quantity": "the binding energy against the free atoms or radicals, in eV, with the Fermi level at mid-gap in amorphous InGaZn₄O₇", "methods_and_checks": ["Plane-wave PAW DFT, with waves that fade out about a cutoff of 510 eV and end at 561, the one k-point (¼, ¼, ¼) and 0.01 eV of Gaussian smearing. The meta-GGA r²SCAN and the screened hybrid HSE06 each relaxed all the atoms, at a fixed lattice. The learned potential PET-MAD proposed the forms. Each defect is in its lowest held charge, and a group such as OH is whole unless a note says otherwise. A layer's band edges are calculated apart, in the same functional on a k-mesh, and lined up by the potential at its inner atoms. They are the bulk material's, and lack a thin layer's confinement, though a monolayer's are those of the lone sheet. A crystal's have r²SCAN's shift from spin–orbit coupling, which nothing else has, and a glass's lie in the tails of its bands. Against 10 measured activation energies of H₂'s reaction with dangling bonds and of the H's loss, with zero-point terms, HSE06 was 0.35 eV off on average (16% of their size). That missed our marks, but beat predicting no change between like cases. The others' mean misses were: HISS 0.36 eV (17%), r²SCAN 0.39 eV (18%). At the Si and Ge of a channel, its barriers counted from H₂ in the gas were on average 0.33 eV too low (21%), and its energies to free an H atom 0.48 eV too high (18%). Some of the measured barriers count from H₂ dissolved in the oxide, which could move that first error by 0.1 eV (6%) either way. Those are all in Si, SiGe, SiC or SiO₂, and no other material's, passivant's or step's energy was checked. r²SCAN's anharmonic X–H stretches were on average 2.6% from 12 measured ones, some of them on free surfaces. That failed our check, as it did no better between like cases than predicting no change. Against 10 measured levels of dangling bonds at Si and SiC under SiO₂, HSE06 was 0.58 eV off on average (28% of the gap). That failed our check, as it did no better between like cases than predicting no change. On Si its +1/0 levels were on average 0.31 eV too low (28%), and its 0/−1 levels 0.13 eV too high (12%). On SiC those of a C adatom over a second-layer C, which may not be the measured centre, were 2.01 eV too high (62%). Against 46 measured levels of main-group defects in bulk crystals, placed in the middle of such stacks' channels, HSE06 gave a value for 43, and was 0.13 eV off on average (7% of the gap). That missed our marks, but beat predicting no change between like cases. Against 24 measured levels of transition metals placed likewise, HSE06 was 0.18 eV off on average (13% of the gap). That passed our check. Against 9 measured levels in insulators, which are less surely assigned, HSE06 gave a value for 7, and was 0.54 eV off on average (8% of the insulator's calculated gap), mostly too low. That missed our marks, but beat predicting no change between like cases. Against 36 measured valence offsets at insulators, HSE06 was 0.73 eV off on average (36% of their size), mostly too low. That missed our marks, but beat predicting no change between like cases. HSE06's isotropic hyperfine couplings were a median of 22% from 9 measured ones. That missed our marks, but beat predicting no change between like cases."], "members": [{"member": "at a depth of -0.2 Å (O215, which was bonded to two Zn, one Al and one Ga)", "note": "At mid-gap HSE06 has the charge +2 when bare, and +1 with the passivant. Bare: In r²SCAN charge +2 lies 0.18 eV lower, by its relaxation alone, once the defect has moved to a site nearby, which isn't counted here. Bare: In r²SCAN charge +1 lies 0.44 eV lower, by its relaxation alone, once the defect has moved to a site nearby, which isn't counted here.", "HSE06": 4.37, "HISS": 4.68, "r²SCAN": 4.95}, {"member": "at a depth of 1.0 Å (O248, which was bonded to two Ga, one Al and one Zn)", "note": "At mid-gap HSE06 has the charge +2 when bare, and +1 with the passivant. Bare: In charge +1 and 0 the atoms ended in different forms in HSE06 and r²SCAN, so part of their difference is one of structure.", "HSE06": 4.29, "HISS": 4.38, "r²SCAN": 4.91}, {"member": "at a depth of 2.2 Å (O123, which was bonded to four Zn)", "note": "At mid-gap HSE06 has the charge +2 when bare, and +1 with the passivant.", "HSE06": 5.06, "HISS": 5.18, "r²SCAN": 5.66}, {"member": "at a depth of 6.4 Å (O90, which was bonded to two Zn, one Ga and one In)", "note": "At mid-gap HSE06 has the charge +2 when bare, and +1 with the passivant. Bare: In charge +2 and +1 the atoms ended in different forms in HSE06 and r²SCAN, so part of their difference is one of structure.", "HSE06": 4.33, "HISS": 4.48, "r²SCAN": 4.92}], "agreement": {"margin": 0.05, "all methods": {"on_each_member's_sign": {"agree": 4, "disagree": 0}, "on_each_pair's_order": {"agree": 3, "disagree": 0, "too_close_to_tell": 3}}, "HISS against HSE06": {"on_each_member's_sign": {"agree": 4, "disagree": 0}, "on_each_pair's_order": {"agree": 4, "disagree": 0, "too_close_to_tell": 2}, "mean_difference": 0.167, "mean_absolute_difference_as_percent_of_the_mean_size": 3.7, "mean_absolute_difference_in_changes_between_members_as_percent_of_their_mean_size": 29.4}, "r²SCAN against HSE06": {"on_each_member's_sign": {"agree": 4, "disagree": 0}, "on_each_pair's_order": {"agree": 3, "disagree": 0, "too_close_to_tell": 3}, "mean_difference": 0.598, "mean_absolute_difference_as_percent_of_the_mean_size": 13.2, "mean_absolute_difference_in_changes_between_members_as_percent_of_their_mean_size": 5.5}}}, {"quantity": "the energy that passivation takes up, in eV, with atoms exchanged with their elements and the Fermi level at mid-gap in amorphous InGaZn₄O₇", "methods_and_checks": ["Plane-wave PAW DFT, with waves that fade out about a cutoff of 510 eV and end at 561, the one k-point (¼, ¼, ¼) and 0.01 eV of Gaussian smearing. The meta-GGA r²SCAN and the screened hybrid HSE06 each relaxed all the atoms, at a fixed lattice. The learned potential PET-MAD proposed the forms. Each defect is in its lowest held charge, and a group such as OH is whole unless a note says otherwise. A layer's band edges are calculated apart, in the same functional on a k-mesh, and lined up by the potential at its inner atoms. They are the bulk material's, and lack a thin layer's confinement, though a monolayer's are those of the lone sheet. A crystal's have r²SCAN's shift from spin–orbit coupling, which nothing else has, and a glass's lie in the tails of its bands. Against 10 measured activation energies of H₂'s reaction with dangling bonds and of the H's loss, with zero-point terms, HSE06 was 0.35 eV off on average (16% of their size). That missed our marks, but beat predicting no change between like cases. The others' mean misses were: HISS 0.36 eV (17%), r²SCAN 0.39 eV (18%). At the Si and Ge of a channel, its barriers counted from H₂ in the gas were on average 0.33 eV too low (21%), and its energies to free an H atom 0.48 eV too high (18%). Some of the measured barriers count from H₂ dissolved in the oxide, which could move that first error by 0.1 eV (6%) either way. Those are all in Si, SiGe, SiC or SiO₂, and no other material's, passivant's or step's energy was checked. r²SCAN's anharmonic X–H stretches were on average 2.6% from 12 measured ones, some of them on free surfaces. That failed our check, as it did no better between like cases than predicting no change. Against 10 measured levels of dangling bonds at Si and SiC under SiO₂, HSE06 was 0.58 eV off on average (28% of the gap). That failed our check, as it did no better between like cases than predicting no change. On Si its +1/0 levels were on average 0.31 eV too low (28%), and its 0/−1 levels 0.13 eV too high (12%). On SiC those of a C adatom over a second-layer C, which may not be the measured centre, were 2.01 eV too high (62%). Against 46 measured levels of main-group defects in bulk crystals, placed in the middle of such stacks' channels, HSE06 gave a value for 43, and was 0.13 eV off on average (7% of the gap). That missed our marks, but beat predicting no change between like cases. Against 24 measured levels of transition metals placed likewise, HSE06 was 0.18 eV off on average (13% of the gap). That passed our check. Against 9 measured levels in insulators, which are less surely assigned, HSE06 gave a value for 7, and was 0.54 eV off on average (8% of the insulator's calculated gap), mostly too low. That missed our marks, but beat predicting no change between like cases. Against 36 measured valence offsets at insulators, HSE06 was 0.73 eV off on average (36% of their size), mostly too low. That missed our marks, but beat predicting no change between like cases. HSE06's isotropic hyperfine couplings were a median of 22% from 9 measured ones. That missed our marks, but beat predicting no change between like cases."], "members": [{"member": "at a depth of -0.2 Å (O215, which was bonded to two Zn, one Al and one Ga)", "note": "At mid-gap HSE06 has the charge +2 when bare, and +1 with the passivant. Bare: In r²SCAN charge +2 lies 0.18 eV lower, by its relaxation alone, once the defect has moved to a site nearby, which isn't counted here. Bare: In r²SCAN charge +1 lies 0.44 eV lower, by its relaxation alone, once the defect has moved to a site nearby, which isn't counted here.", "HSE06": -3.59, "HISS": -4.03, "r²SCAN": -4.1}, {"member": "at a depth of 1.0 Å (O248, which was bonded to two Ga, one Al and one Zn)", "note": "At mid-gap HSE06 has the charge +2 when bare, and +1 with the passivant. Bare: In charge +1 and 0 the atoms ended in different forms in HSE06 and r²SCAN, so part of their difference is one of structure.", "HSE06": -3.52, "HISS": -3.73, "r²SCAN": -4.06}, {"member": "at a depth of 2.2 Å (O123, which was bonded to four Zn)", "note": "At mid-gap HSE06 has the charge +2 when bare, and +1 with the passivant.", "HSE06": -4.28, "HISS": -4.54, "r²SCAN": -4.81}, {"member": "at a depth of 6.4 Å (O90, which was bonded to two Zn, one Ga and one In)", "note": "At mid-gap HSE06 has the charge +2 when bare, and +1 with the passivant. Bare: In charge +2 and +1 the atoms ended in different forms in HSE06 and r²SCAN, so part of their difference is one of structure.", "HSE06": -3.55, "HISS": -3.83, "r²SCAN": -4.06}], "agreement": {"margin": 0.05, "all methods": {"on_each_member's_sign": {"agree": 4, "disagree": 0}, "on_each_pair's_order": {"agree": 3, "disagree": 0, "too_close_to_tell": 3}}, "HISS against HSE06": {"on_each_member's_sign": {"agree": 4, "disagree": 0}, "on_each_pair's_order": {"agree": 4, "disagree": 0, "too_close_to_tell": 2}, "mean_difference": -0.298, "mean_absolute_difference_as_percent_of_the_mean_size": 8.0, "mean_absolute_difference_in_changes_between_members_as_percent_of_their_mean_size": 30.6}, "r²SCAN against HSE06": {"on_each_member's_sign": {"agree": 4, "disagree": 0}, "on_each_pair's_order": {"agree": 3, "disagree": 0, "too_close_to_tell": 3}, "mean_difference": -0.522, "mean_absolute_difference_as_percent_of_the_mean_size": 14.0, "mean_absolute_difference_in_changes_between_members_as_percent_of_their_mean_size": 4.7}}}]}